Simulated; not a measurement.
{"formula": "Ca4Pd3Ge", "space_group": "Pmm2", "property": "electric field gradients and quadrupole couplings", "method": {"name": "r²SCAN", "program": "our DFT code", "known_error": "In our tests on 74 crystals, 83 quadrupole couplings of various elements lay typically 10% from the measured ones, and within 25% four times in five, though small ones can be far off."}, "notes": ["The gradients are for atoms at rest. Vzz is the tensor's principal value of largest size. A coupling is the size of eQVzz/h, for the isotope's tabulated quadrupole moment Q (Stone, IAEA, INDC(NDS)-0833, 2021). A site's number counts its element's sites in the structure's order."], "caution": "Some of these results are doubtful; see the notes after them.", "values": {"sites": {"Ca1": {"Vzz_1e21_V_per_m2": -0.88, "asymmetry": 0.26, "Vzz_axis": "along c (towards a neighbouring Pd)", "isotope": "43Ca", "quadrupole_coupling_size_MHz": 0.867, "highest_NQR_line_MHz": 0.184}, "Ca2": {"Vzz_1e21_V_per_m2": 1.84, "asymmetry": 0.59, "Vzz_axis": "along b", "isotope": "43Ca", "quadrupole_coupling_size_MHz": 1.82, "highest_NQR_line_MHz": 0.376}, "Ca3": {"Vzz_1e21_V_per_m2": -1.49, "asymmetry": 0.95, "Vzz_axis": "along a", "isotope": "43Ca", "quadrupole_coupling_size_MHz": 1.47, "highest_NQR_line_MHz": 0.285}, "Ca4": {"Vzz_1e21_V_per_m2": -0.97, "asymmetry": 0.74, "Vzz_axis": "along a", "isotope": "43Ca", "quadrupole_coupling_size_MHz": 0.961, "highest_NQR_line_MHz": 0.194}, "Pd1": {"Vzz_1e21_V_per_m2": 5.12, "asymmetry": 0.72, "isotope": "105Pd", "quadrupole_coupling_size_MHz": 81.7, "highest_NQR_line_MHz": 22.6}, "Pd2": {"Vzz_1e21_V_per_m2": 4.77, "asymmetry": 0.78, "isotope": "105Pd", "quadrupole_coupling_size_MHz": 76.1, "highest_NQR_line_MHz": 20.9}, "Pd3": {"Vzz_1e21_V_per_m2": -16.9, "asymmetry": 0.33, "isotope": "105Pd", "quadrupole_coupling_size_MHz": 270, "highest_NQR_line_MHz": 79.4}, "Ge": {"Vzz_1e21_V_per_m2": 6.55, "asymmetry": 0.6, "isotope": "73Ge", "quadrupole_coupling_size_MHz": 31.1, "highest_NQR_line_MHz": 5.02}}}, "structure": {"cell": {"a": 4.04, "b": 4.453, "c": 10.715}, "sites": [["Ca", "1a", 0, 0, 0], ["Ca", "1b", 0, 0.5, 0.2931], ["Ca", "1c", 0.5, 0, 0.5088], ["Ca", "1d", 0.5, 0.5, 0.781], ["Pd", "1a", 0, 0, 0.7203], ["Pd", "1b", 0, 0.5, 0.5676], ["Pd", "1c", 0.5, 0, 0.1981], ["Ge", "1d", 0.5, 0.5, 0.0867]], "relaxed_in": "r²SCAN", "starting_structure": "a calculated one from the Alexandria database"}, "ground_state": {"method": "r²SCAN", "program": "our DFT code", "energy_above_hull_meV_per_atom": 55, "magnetic_order": "none"}, "notes_on_the_results": {"notes": ["The gradient at Pd1, Pd2 and Pd3 is what is left of large parts that cancel. In our repeats of gradients over 0.3 × 10²¹ V/m² that passed our other checks, our DFT code's and VASP's sizes differed by over a quarter at 3 of 36 sites of Pd and 12 of 55 of Pt.", "At Pd1, Pd2, Pd3 and Ge, a coarser mesh of k-points may change the gradient by up to a quarter, or by 0.04 × 10²¹ V/m² where it is small.", "Where the asymmetry is near 1, Vzz's sign and axis say little."]}, "run_times": {"this_property": ["Our DFT code, r²SCAN single point with electric field gradients, 2 runs (8 atoms): 23 s (960 k-points) and 42 s (1,980 k-points) on 16 vCPUs (AMD EPYC)."]}}